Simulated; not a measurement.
{"property": "core-level binding energies and their shifts (XPS)", "surface": "α-cristobalite SiO₂(101) with 4.9 single silanols per nm²", "species": "What this step leaves on the surface.", "step": "Oxidant's insertion, on α-cristobalite SiO₂(101) with 4.9 single silanols per nm²: first AlEt₃ monomer binds at O–H and loses Et as C₂H₆; and in this step O₃ enters a C–H bond of the grafted group's Et", "equation": "O–AlEt₂* + O₃ → O–AlEt(CH₂CH₂–OOOH)*", "notation": "A star marks what is bound to the surface. The atoms before a grafted atom count the surface's hydrogens that its ligands have taken, and it may be bonded to more. Et is ethyl.", "molecules": ["AlEt₃, triethylaluminium", "O₃, ozone"], "structure_from": "r²SCAN+rVV10 in our DFT code relaxed it, after a search with a learned potential. In that functional the step's energy is -2.63 eV, where a negative one is downhill. That doesn't show that the step occurs, and the product may have lower forms.", "series": ["Core levels after a step on several surfaces: first AlEt₃ monomer binds at X–H and loses Et as C₂H₆; and in this step O₃ enters a C–H bond of the grafted group's Et, changing the surface", "Core levels after a step on α-cristobalite SiO₂(101) with 4.9 single silanols per nm²: first MEt₃ binds at O–H and loses Et as C₂H₆; and in this step O₃ enters a C–H bond of the grafted group's Et, changing the central atom M", "Core levels after a step on α-cristobalite SiO₂(101) with 4.9 single silanols per nm²: first AlL₃ binds at O–H and loses L as HL; and in this step O₃ enters a C–H bond of the grafted group's L, changing the ligand L"], "slab": "The slab was cut from the bulk crystal, with two sheets of tetrahedra. Its lowest layers are held at the bulk's places, and their cut bonds are capped with H. Its top was annealed with the learned potential PET-MAD-S 1.6, and r²SCAN+rVV10 then chose among several forms. Here its cell has 67 O, 32 Si, 25 H, Al and 4 C in all, on 1.63 nm², which makes 0.61 of the added species per nm².", "definition": "A binding energy is the energy that takes one electron out of that atom's core shell, with the other electrons relaxed and the nuclei held, as in the main line of an X-ray photoelectron spectrum (XPS). It counts from the clean face's vacuum level, with the substrate's own lines held where they are on the clean face, as spectra are aligned in practice. A measured spectrum counts from the sample's Fermi level, and so lies several eV lower, so it's the distances between the lines here, the substrate's included, that compare with one. A shift is this line less the other, so that a positive one is a higher binding energy. Its initial-state part is the change in the depth of the shell's Kohn–Sham level without a hole, and its final-state part is the rest, which is negative where the hole is better screened. Satellites, multiplets and vibrations are left out.", "method": "Plane-wave PAW DFT in VASP 6.6.1, in r²SCAN, HSE06 and PBEsol, all on that one structure, with a cutoff of 450 eV, real-space projectors, Gaussian smearing of 0.05 eV, the Γ point, and the Coulomb kernel cut off across the vacuum. The PAW files are O, Si_GW, H, Al_GW and C. Each energy is the difference of two self-consistent total energies, with and without the hole (ΔSCF). The hole is spherical and has no spin, and the rest of the core is frozen. The runs have no spin. The electron leaves the slab. Our own classical correction turns the thin slab, with a hole in every cell, into a thick solid with one hole. It treats the hole as a charge in a layered dielectric (after Komsa and Pasquarello, Phys. Rev. Lett. 110, 095505, 2013), whose permittivity is the slab's own answer to a field in r²SCAN. With a hole the bands' fillings are held, with few or no empty bands, so VASP's warnings of too few bands and of their order are expected. The energy is minimised until a step gains under 3 meV, or for at most 16 steps (twice, if those still gain over 30), in PBEsol from the ground state's orbitals, and then in each other functional from the last one's. That aims at the state which grows out of the ground state, though where the hole pulls an empty level down, electrons can drift into it. Charges are Bader's, from critic2, and count the hole's own. They're only a rough guide to a shift, since a hole makes its atom's basin swell, and the border between two atoms of one element moves easily. So a species' gain of Bader electrons overstates what the hole draws from the slab, most of all where its atom is bonded to the surface. A bond here is a distance within about 0.4 Å of the sum of two covalent radii. For H that is 0.3 Å, so a line's fragment may be named without an H that bridges to the surface.", "scale": "The calculation gives only differences, so each functional is made to match one measured line of each element, which no shift depends on: Al 2p3/2 at 72.7 eV from the Fermi level in aluminium (as given by Preobrajenski et al., 2021), with HSE06 made to match r²SCAN on AlCl3 gas instead; O 1s at 539.9 eV in H2O gas (as given by Ozaki et al., 2016); C 1s at 290.84 eV in CH4 gas (as given by Wang and Chong, 2025); Si 2p3/2 at 107.1 eV in SiH4 gas (our estimate from the 107.3 eV that Ozaki et al., 2016 give for Si 2p, which we take for the doublet's centre). ", "known_errors": "Our lab check was on OH, water and small molecules on oxides, half of them on TiO₂. r²SCAN missed 14 measured shifts between two lines of one element in one sample by 0.30 eV on average, or 11% of their mean size (HSE06 by 0.31 eV and PBEsol by 0.29 eV), and by 1.1 at most, and had the right sign in 14 of the 14 of 0.2 eV or more. It missed 4 distances between lines of unlike elements by 0.34 eV on average, or 0.16% (HSE06 by 0.26 eV and PBEsol by 0.53 eV), and by 0.5 at most. That met our own marks. It had no case like this one, with such a species on this sort of substrate, so these values' errors may be larger. The scale of Al is set in a metallic crystal, and carries over to other materials less well. On such scales r²SCAN's binding energies of gases were off from measurements by -0.1 to +0.1 eV for Sn, -1.2 to -0.3 eV for Ti, -1.1 to -0.3 eV for Cr, +0.3 to +0.4 eV for Fe and +0.2 to +0.9 eV for Co (at most 0.3%), and no other element was tested. A distance between such a line and another element's has that error too, and shifts between like compounds should be surer. On the molecules by which we chose the PAW files, r²SCAN's shifts differed on average from those of all-electron PySCF, whose whole core relaxes, by 0.15 eV for Al (6%; 6 molecules; 0.09 eV in the final-state part alone), 0.03 eV for O (2%; 8 molecules; 0.05 eV in the final-state part alone), 0.05 eV for C (1%; 10 molecules; 0.03 eV in the final-state part alone) and 0.18 eV for Si (7%; 6 molecules; 0.11 eV in the final-state part alone). In tests on a few insulators and semiconductors, a line moved by 0.03 eV on average and 0.16 at most with the holes twice as far apart, at the same coverage (21 holes, in PBEsol); by 0.03 eV on average and 0.10 at most with a thicker slab (9 holes, in PBEsol); by 0.01 eV on average and 0.08 at most with a finer k-mesh (15 holes, in PBEsol); by 0.03 eV on average and 0.13 at most with a cutoff of 600 eV and exact projectors (9 holes, in r²SCAN). Between our thin slabs of one compound, the distance of the substrate's own lines from each other varies by up to about 0.4 eV (0.7 in SrTiO₃). No shift of a surface species from a free molecule was checked against measurements, and such a one also has the error of the face's vacuum level. The lines are for this coverage, and include the field of the species in the other cells. In three PBEsol tests outside metals, a quarter of the coverage moved a line by 0.14 to 0.37 eV, or 14 to 27% of the species' change to the vacuum level. A line also depends on its structure: bonds 0.02 Å shorter moved one molecule's Hf 4f by 0.22 eV.", "substrate": {"about": "Its own lines are of a hole on one atom near the clean slab's middle, which is only 4 Å under its outermost atoms, moved by their initial-state shifts to the mean of that element's atoms there.", "binding_energy_eV": {"Si 2p3/2": {"r²SCAN": 108.64, "HSE06": 108.69, "PBEsol": 108.4}, "O 1s": {"r²SCAN": 537.97, "HSE06": 537.95, "PBEsol": 537.94}}, "electronic_permittivity_in_the_slab's_middle_in_r²SCAN": 2.2, "change_of_the_vacuum_level_from_the_clean_face's_in_r²SCAN_eV": 0.1}, "lines": [{"line": "Al 2p3/2", "atom": "Al1", "which_is": "Al in C4H10AlO3, bonded to 2 C, and to 2 O of the surface", "atoms_like_it_with_itself": 1, "bond_lengths_ang": {"C": [1.96, 1.98], "surface O": [1.75, 1.99]}, "height_over_the_clean_face's_outermost_heavy_atom_ang": 0.9, "binding_energy_eV": {"r²SCAN": 79.05, "HSE06": 79.01, "PBEsol": 78.93}, "shifts": [{"from": "free AlEt3's Al bonded to 3 C", "eV": {"r²SCAN": 0.15, "HSE06": 0.13, "PBEsol": 0.05}, "initial-state_part_in_r²SCAN_eV": 0.75, "final-state_part_in_r²SCAN_eV": -0.6}], "in_r²SCAN": {"bader_charge_without_and_with_the_hole_e": [2.37, 2.55], "species'_gain_of_bader_electrons_with_the_hole": 0.23, "correction_for_the_hole's_images_already_included_eV": 2.17}}, {"line": "O 1s", "atom": "O2", "which_is": "O in C4H10AlO3, bonded to H and O", "atoms_like_it_with_itself": 1, "bond_lengths_ang": {"H": [0.98], "O": [1.43]}, "hydrogen_bonds": ["donated to O, 2.01 Å from the H"], "height_over_the_clean_face's_outermost_heavy_atom_ang": 0.4, "doubt": "Its energy was slow to settle, probably as electrons drifted into a level that the hole pulls down. So every functional's value may include some or all of that transfer, and a measured line may be split, or lie higher. ", "binding_energy_eV": {"r²SCAN": 538.94, "HSE06": 539.1, "PBEsol": 538.87}, "shifts": [{"from": "the substrate's own line", "eV": {"r²SCAN": 0.97, "HSE06": 1.15, "PBEsol": 0.93}, "initial-state_part_in_r²SCAN_eV": 1.25, "final-state_part_in_r²SCAN_eV": -0.28}, {"from": "free O3's O bonded to O", "eV": {"r²SCAN": -2.81, "HSE06": -2.66, "PBEsol": -2.91}, "initial-state_part_in_r²SCAN_eV": -1.33, "final-state_part_in_r²SCAN_eV": -1.48}], "in_r²SCAN": {"bader_charge_without_and_with_the_hole_e": [-0.65, -0.42], "species'_gain_of_bader_electrons_with_the_hole": 0.1, "correction_for_the_hole's_images_already_included_eV": 2.16}}, {"line": "C 1s", "atom": "C3", "which_is": "C in C4H10AlO3, bonded to 2 H, O and C", "atoms_like_it_with_itself": 1, "bond_lengths_ang": {"H": [1.09, 1.1], "O": [1.45], "C": [1.51]}, "height_over_the_clean_face's_outermost_heavy_atom_ang": 1.6, "binding_energy_eV": {"r²SCAN": 291.58, "HSE06": 291.67, "PBEsol": 291.53}, "shifts": [{"from": "free AlEt3's C bonded to 3 H and C", "eV": {"r²SCAN": 1.23, "HSE06": 1.32, "PBEsol": 1.16}, "initial-state_part_in_r²SCAN_eV": 2.09, "final-state_part_in_r²SCAN_eV": -0.86}], "in_r²SCAN": {"bader_charge_without_and_with_the_hole_e": [0.44, -0.61], "species'_gain_of_bader_electrons_with_the_hole": 0.08, "correction_for_the_hole's_images_already_included_eV": 2.21}}, {"line": "O 1s", "atom": "O4", "which_is": "O in C4H10AlO3, bonded to 2 O", "atoms_like_it_with_itself": 1, "bond_lengths_ang": {"O": [1.43, 1.44]}, "height_over_the_clean_face's_outermost_heavy_atom_ang": 1.8, "doubt": "Its energy was slow to settle, probably as electrons drifted into a level that the hole pulls down. So every functional's value may include some or all of that transfer, and a measured line may be split, or lie higher. ", "binding_energy_eV": {"r²SCAN": 539.97, "HSE06": 540.23, "PBEsol": 540.01}, "shifts": [{"from": "the substrate's own line", "eV": {"r²SCAN": 2.0, "HSE06": 2.28, "PBEsol": 2.07}, "initial-state_part_in_r²SCAN_eV": 2.58, "final-state_part_in_r²SCAN_eV": -0.58}, {"from": "free O3's O bonded to 2 O", "eV": {"r²SCAN": -7.32, "HSE06": -7.3, "PBEsol": -7.24}, "initial-state_part_in_r²SCAN_eV": -5.01, "final-state_part_in_r²SCAN_eV": -2.31}], "in_r²SCAN": {"bader_charge_without_and_with_the_hole_e": [-0.05, 0.03], "species'_gain_of_bader_electrons_with_the_hole": 0.11, "correction_for_the_hole's_images_already_included_eV": 2.19}}, {"line": "O 1s", "atom": "O5", "which_is": "O in C4H10AlO3, bonded to O and C", "atoms_like_it_with_itself": 1, "bond_lengths_ang": {"O": [1.44], "C": [1.45]}, "hydrogen_bonds": ["accepted from O, 1.93 Å from the H"], "height_over_the_clean_face's_outermost_heavy_atom_ang": 2.0, "doubt": "Its energy was slow to settle, probably as electrons drifted into a level that the hole pulls down. So every functional's value may include some or all of that transfer, and a measured line may be split, or lie higher. ", "binding_energy_eV": {"r²SCAN": 538.81, "HSE06": 539.0, "PBEsol": 538.86}, "shifts": [{"from": "the substrate's own line", "eV": {"r²SCAN": 0.84, "HSE06": 1.05, "PBEsol": 0.92}, "initial-state_part_in_r²SCAN_eV": 1.43, "final-state_part_in_r²SCAN_eV": -0.59}, {"from": "free O3's O bonded to O", "eV": {"r²SCAN": -2.94, "HSE06": -2.76, "PBEsol": -2.92}, "initial-state_part_in_r²SCAN_eV": -1.15, "final-state_part_in_r²SCAN_eV": -1.79}], "in_r²SCAN": {"bader_charge_without_and_with_the_hole_e": [-0.57, -0.33], "species'_gain_of_bader_electrons_with_the_hole": 0.1, "correction_for_the_hole's_images_already_included_eV": 2.2}}, {"line": "C 1s", "atom": "C6", "which_is": "C in C4H10AlO3, bonded to 2 H, C and Al", "atoms_like_it_with_itself": 2, "bond_lengths_ang": {"H": [1.1, 1.1], "C": [1.54], "Al": [1.96]}, "height_over_the_clean_face's_outermost_heavy_atom_ang": 1.7, "binding_energy_eV": {"r²SCAN": 289.14, "HSE06": 289.19, "PBEsol": 289.26}, "shifts": [{"from": "free AlEt3's C bonded to 2 H, C and Al", "eV": {"r²SCAN": -0.22, "HSE06": -0.21, "PBEsol": -0.21}, "initial-state_part_in_r²SCAN_eV": 0.36, "final-state_part_in_r²SCAN_eV": -0.58}], "in_r²SCAN": {"bader_charge_without_and_with_the_hole_e": [-0.61, -1.3], "species'_gain_of_bader_electrons_with_the_hole": 0.09, "range_of_the_like_atoms'_initial-state_shifts_from_this_one_eV": [0.0, 0.08], "correction_for_the_hole's_images_already_included_eV": 2.23}}, {"line": "C 1s", "atom": "C7", "which_is": "C in C4H10AlO3, bonded to 3 H and C", "atoms_like_it_with_itself": 1, "bond_lengths_ang": {"H": [1.09, 1.09, 1.09], "C": [1.54]}, "height_over_the_clean_face's_outermost_heavy_atom_ang": 2.8, "binding_energy_eV": {"r²SCAN": 290.04, "HSE06": 290.06, "PBEsol": 290.06}, "shifts": [{"from": "free AlEt3's C bonded to 3 H and C", "eV": {"r²SCAN": -0.31, "HSE06": -0.29, "PBEsol": -0.3}, "initial-state_part_in_r²SCAN_eV": 0.25, "final-state_part_in_r²SCAN_eV": -0.56}], "in_r²SCAN": {"bader_charge_without_and_with_the_hole_e": [0.02, -1.09], "species'_gain_of_bader_electrons_with_the_hole": 0.07, "correction_for_the_hole's_images_already_included_eV": 2.33}}, {"line": "O 1s", "atom": "O8", "which_is": "surface O bonded to H and Si, and to Al of the species", "atoms_like_it_with_itself": 1, "bond_lengths_ang": {"H": [0.97], "Si": [1.68], "species Al": [1.99]}, "height_over_the_clean_face's_outermost_heavy_atom_ang": -0.1, "binding_energy_eV": {"r²SCAN": 539.82, "HSE06": 539.8, "PBEsol": 539.69}, "shifts": [{"from": "the substrate's own line", "eV": {"r²SCAN": 1.85, "HSE06": 1.85, "PBEsol": 1.75}, "initial-state_part_in_r²SCAN_eV": 1.59, "final-state_part_in_r²SCAN_eV": 0.26}], "in_r²SCAN": {"bader_charge_without_and_with_the_hole_e": [-1.53, null], "correction_for_the_hole's_images_already_included_eV": 2.07}}, {"line": "O 1s", "atom": "O9", "which_is": "surface O bonded to Si, and to Al of the species", "atoms_like_it_with_itself": 1, "bond_lengths_ang": {"Si": [1.59], "species Al": [1.75]}, "height_over_the_clean_face's_outermost_heavy_atom_ang": -0.3, "binding_energy_eV": {"r²SCAN": 536.73, "HSE06": 536.68, "PBEsol": 536.73}, "shifts": [{"from": "the substrate's own line", "eV": {"r²SCAN": -1.24, "HSE06": -1.28, "PBEsol": -1.21}, "initial-state_part_in_r²SCAN_eV": -1.04, "final-state_part_in_r²SCAN_eV": -0.2}], "in_r²SCAN": {"bader_charge_without_and_with_the_hole_e": [-1.63, -0.9], "correction_for_the_hole's_images_already_included_eV": 2.05}}], "agreement_of_the_functionals": {"shifts_whose_sign_they_agree_on": 11, "shifts_whose_sign_they_disagree_on": 0, "other_shifts_within_0.1_eV_of_zero_in_one_or_more": 1, "their_mean_span": "0.14 eV, or 8% of the shifts' mean size"}, "clean_face's_top_atoms'_binding_energies_in_r²SCAN_eV": ["O bonded to H and Si, 0.3 Å deep: 538.52", "O bonded to 2 Si, 1.3 Å deep: 538.13", "O bonded to 2 Si, 1.9 Å deep: 538.04", "O bonded to 2 Si, 2.9 Å deep: 537.98"], "structure": {"about": "In Å, with z along the outward normal. The atoms with lines are numbered, and the rest of the species and the slab's nearest atoms follow.", "cell_ang": [[12.857, 0.0, 0.0], [-2.052, 12.692, 0.0], [0.0, 0.0, 22.0]], "atoms": ["Al1 0.00 0.00 0.00", "O2 0.17 -5.62 -0.47", "C3 -0.31 -2.88 0.71", "O4 -0.04 -5.22 0.89", "O5 0.60 -3.94 1.08", "C6 0.12 1.78 0.83", "C7 1.22 1.84 1.90", "O8 1.73 -0.02 -0.99", "O9 -1.24 -0.24 -1.20", "H 2.19 1.58 1.48", "H 1.31 2.83 2.35", "H 1.02 1.14 2.71", "H -0.84 2.07 1.29", "H 0.35 2.54 0.06", "C 0.37 -1.59 1.12", "H -1.26 -3.03 1.22", "H -0.48 -2.94 -0.37", "H -0.65 -5.33 -0.90", "H 1.46 -1.75 1.05", "H 0.19 -1.41 2.18", "H 2.13 -0.91 -0.93", "Si -1.63 -0.82 -2.63", "Si 2.12 0.81 -2.40", "H -1.43 2.96 -0.29", "H 1.73 -3.67 -0.47", "O -1.97 -4.59 -2.22", "O 0.80 1.68 -2.70", "O 2.36 -0.34 -3.50", "O -0.85 -2.23 -2.87", "O -1.16 0.23 -3.79", "O 0.48 -4.43 -3.12", "O 2.09 -3.22 -1.27", "O -3.20 -1.17 -2.87", "O 3.39 1.77 -2.22", "O -2.09 3.40 -0.85", "Si -0.99 -3.78 -3.25", "Si -3.29 -5.54 -2.32", "O -2.96 4.88 -2.70", "O -3.58 -6.27 -0.90", "O -0.34 4.95 -2.21", "H -3.30 -7.18 -0.79", "Si 1.98 -4.00 -2.69", "Si -0.42 1.66 -3.78", "Si -1.65 4.02 -2.28"]}, "run_times": ["the ground state of a slab in VASP, in PBEsol and then r²SCAN and then HSE06, with its answer to a field (129 atoms): 1,464 s on 16 vCPUs (AMD EPYC).", "a core hole of a slab in VASP, in PBEsol and then r²SCAN and then HSE06, 9 runs (129 atoms): 759 to 1,288 s each on 16 vCPUs (AMD EPYC)."]}